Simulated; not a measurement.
{"formula": "CaZrMn4Si4", "space_group": "P4/mmm", "property": "relaxed structure and formation energy", "method": {"name": "r²SCAN", "program": "dft", "known_error": "On magnetic metals in our tests, it missed measured formation enthalpies by 0.08 eV per atom and volumes by 2% on average. Its competing phases and elements may have used any of our builds. Put on one zero, their energies agreed within 0.13 meV per atom in nine of ten, but about one magnetic run in fifty ended in another state."}, "notes": ["A learned potential took the relaxation's first steps, and DFT finished it. No distortion of lower symmetry was looked for, except any that an order of spins or orbitals brings, so the crystal may be unstable against one.", "The hull is built from a list of measured and predicted phases of these elements, in the same method. Most of those were relaxed by a learned potential and then loosely by DFT, which in a few left the potential's cell as it was.", "In our tests the cohesive energies of 22 transition metals missed by 0.4 eV per atom on average, and a compound carries its elements' errors in proportion.", "The states at the Fermi level are averaged over about 0.1 eV.", "A label such as Si1 counts that element's sites, in the structure's order.", "Our list of phases has no other structure of this formula, so none was compared.", "r²SCAN can give a metal moments that are too large, or that the real one lacks, and can choose the wrong order."], "values": {"formation_energy_eV_per_atom": -0.511, "energy_above_hull_meV_per_atom": 44, "cohesive_energy_eV_per_atom": 4.45, "band_gap_eV": 0.0, "states_at_fermi_level_per_eV_per_atom": 0.36, "unenhanced_sommerfeld_coefficient_mJ_per_K2_per_mol_of_atoms": 0.85, "density_g_per_cm3": 5.03, "volume_Å3_per_atom": 15.29, "magnetic_order": "antiferromagnetic", "kind_of_order_is_decided_in_this_method": true, "net_moment_μB_per_formula_unit": 0.0, "dimensions_of_bonding": 3, "is_polar": false, "nearest_neighbours_Å": {"Si–Si": 2.34, "Mn–Si": 2.36, "Zr–Si": 2.94, "Ca–Si": 2.98}, "neighbours": {"Ca": "8 Si at 2.98 Å and 8 Mn at 3.30 Å", "Zr": "8 Si at 2.94 Å and 8 Mn at 3.19 Å", "Mn": "4 Si (2 at 2.36 and 2 at 2.38 Å), 4 Mn at 2.70 Å, 2 Zr at 3.19 Å and 2 Ca at 3.30 Å", "Si1": "1 Si at 2.34 Å, 4 Mn at 2.36 Å and 4 Zr at 2.94 Å", "Si2": "4 Mn at 2.38 Å, 1 Si at 2.54 Å and 4 Ca at 2.98 Å"}, "shortest_distances_of_other_pairs_Å": {"Ca–Ca": 3.82, "Zr–Zr": 3.82}, "lowest_mixture_of_other_formulas": [{"formula": "CaMn2Si2", "space_group": "I4/mmm", "share_of_atoms": 0.5, "formation_energy_eV_per_atom": -0.491, "structure_is_by_analogy": true}, {"formula": "ZrMn2Si2", "space_group": "I4/mmm", "share_of_atoms": 0.5, "formation_energy_eV_per_atom": -0.619, "structure_is_by_analogy": true}], "energy_above_that_mixture_meV_per_atom": 44}, "structure": {"cell": {"a": 3.817, "c": 10.493}, "sites": [["Ca", "1a", 0, 0, 0], ["Zr", "1d", 0.5, 0.5, 0.5], ["Mn", "4i", 0, 0.5, 0.2565], ["Si", "2g", 0, 0, 0.3884], ["Si", "2h", 0.5, 0.5, 0.1212]], "relaxed_in": "r²SCAN", "before_relaxation": {"source": "a calculated one, made by putting other elements into a structure from the Materials Project or the Crystallography Open Database and relaxing it with the learned potential PET-OMat", "space_group": "P4/mmm", "cell": {"a": 3.82, "c": 10.395}, "sites": [["Ca", "1a", 0, 0, 0], ["Zr", "1d", 0.5, 0.5, 0.5], ["Mn", "4i", 0, 0.5, 0.2574], ["Si", "2g", 0, 0, 0.3869], ["Si", "2h", 0.5, 0.5, 0.1227]]}}, "notes_on_the_results": {"notes": ["The formation energy is relative to fcc Ca, ω-Zr (lower in r²SCAN than its usual form), antiferromagnetic δ-Mn (lower in r²SCAN than its usual form) and diamond Si."]}, "run_times": {"relaxation_and_ground_state": ["r²SCAN single point, 15 runs: from 9 s (10 atoms, 72 k-points, spin-polarised) to 63 s (10 atoms, 588 k-points, spin-polarised) on 4 vCPUs, summing to 6.5 min.", "r²SCAN single point, 7 runs (spin-polarised): from 9 s (10 atoms, 588 k-points) to 15 s (20 atoms, 128 k-points, light settings) on 16 vCPUs (AMD EPYC), summing to 83 s.", "r²SCAN relaxation, 2 runs (spin-polarised, 6 steps): 10 s (10 atoms, 256 k-points) and 29 s (20 atoms, 128 k-points) on 16 vCPUs (AMD EPYC).", "r²SCAN relaxation, 2 runs (10 atoms, 256 k-points, spin-polarised): 30 s (4 steps) and 45 s (6 steps) on 4 vCPUs.", "r²SCAN single point (20 atoms, 144 k-points, spin-polarised, light settings): 34 s on 4 vCPUs (Intel Xeon 6975P-C).", "r²SCAN single point with band energies (10 atoms, 588 k-points, bands at 149 k-points, spin-polarised): 48 s on 4 vCPUs (AMD EPYC 9R45).", "Together these used 69 vCPU-minutes."]}}